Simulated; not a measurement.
{"formula": "CaEu2SbO6", "space_group": "P2_1/c", "property": "plasma frequency and Fermi velocity", "method": {"name": "r²SCAN", "program": "The DFT code and BoltzTraP2 26.3.1", "known_error": "In our tests on 28 metals, its plasma frequencies missed the measured ones by 13% in the median and were mostly too high, most of all in the magnets Fe and FeSn, at 1.7 and 2.6 times the measured."}, "notes": ["BoltzTraP2 interpolated the bands from 534 irreducible k-points. The sums over the Fermi surface are at 300 K, without spin–orbit coupling. The plasma frequency is Drude's, unscreened. All electrons are taken to have one mean free path λ, which isn't calculated. Correlations that make electrons heavier are left out.", "r²SCAN puts europium's filled 4f states too high, so the real crystal may be a semiconductor, with no Fermi surface.", "These are the figures of the magnetic order that is given, and can change much with that order.", "The remaining notes are on the crystal's structure and ground state.", "r²SCAN can make the volume of a compound of divalent Eu 5% too small. It also binds trivalent Eu too weakly, by about 0.6 eV for each Eu atom beyond its usual error, in our test against measurement.", "r²SCAN can choose the wrong magnetic order in a metal."], "caution": "Some of these results are doubtful; see the notes after them.", "structure": {"cell": {"a": 5.675, "b": 5.908, "c": 9.959, "beta": 124.93}, "sites": [["Ca", "2a", 0, 0, 0], ["Eu", "4e", 0.2615, 0.0537, 0.7475], ["Sb", "2d", 0.5, 0, 0.5], ["O", "4e", 0.1601, 0.0469, 0.2699], ["O", "4e", 0.2655, 0.6806, 0.0509], ["O", "4e", 0.3888, 0.2191, 0.0637]], "relaxed_in": "r²SCAN", "starting_structure": "a guess, made by putting other elements into another crystal's structure, and relaxing or resizing it with learned potentials"}, "values": {"plasma_frequency_eV": 0.26, "rms_fermi_velocity_1e5_m_per_s": 0.16, "resistivity_times_mean_free_path_1e-16_ohm_m2": 119, "lowest_plasma_frequency_eV": 0.1, "highest_plasma_frequency_eV": 0.4, "resistivity_times_mean_free_path_along_best_axis_1e-16_ohm_m2": 57.7, "resistivity_times_mean_free_path_along_worst_axis_1e-16_ohm_m2": 625}, "ground_state": {"method": "r²SCAN", "program": "dft", "energy_above_hull_meV_per_atom": 0, "magnetic_order": "antiferromagnetic", "kind_of_order_is_decided_in_this_method": false}, "notes_on_the_results": {"notes": ["The plasma frequency is 0.40 eV along b, 0.20 along a and 0.10 normal to the ab plane, with a root mean square of 0.26. On their own k-mesh, these sums have 1.52 states per eV and atom at the Fermi level.", "The resistivity times λ is 57.7 × 10⁻¹⁶ Ω m² along b, 160 along a and 625 normal to the ab plane, with a harmonic mean of 119.", "A plasma frequency under 0.2 eV may be mostly the k-mesh's noise.", "The remaining notes are on the crystal's structure and ground state.", "Its Eu has a moment of about 6 μB, which marks it as trivalent, or nearly so. The real trivalent ion has no moment in its ground state, since its orbital moment, which is left out here, cancels its spin. r²SCAN also puts its one empty majority-spin 4f level at or just above the Fermi level, which closes any real gap or makes it far too narrow.", "The magnetic order is undecided, since the lowest states are too close to rank with confidence.", "r²SCAN puts europium's filled 4f states too high, which often closes a gap. In that functional the crystal's electrons nearly fill whole bands, so the real one may well be a semiconductor."]}, "run_times": {"this_property": ["r²SCAN single point with band energies, 5 runs (20 atoms, 336 k-points, spin-polarised): from 1.7 min to 4.1 min (both of those: bands at 320 k-points) on 16 vCPUs, summing to 14 min.", "BoltzTraP2, band interpolation and Boltzmann transport, 3 runs (20 atoms, 12 bands): from 5 s (84 irreducible k-points) to 5 s (534 irreducible k-points) on 4 vCPUs (AMD EPYC), summing to 15 s.", "Together these used 3.9 vCPU-hours."]}}